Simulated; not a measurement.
{"reaction": "[Pt(H₂O)₄]²⁺ + C₃H₂O₄²⁻ ⇌ [Pt(C₃H₂O₄)(H₂O)₂] + 2 H₂O", "what": "Binding of C₃H₂O₄²⁻, to give Pt(II) with 1 × malonate, at a net charge of 0", "ligand": {"name": "malonate", "as_a_neutral_molecule": "C₃H₄O₄", "SMILES_without_its_movable_protons,_and_with_its_donors_numbered": "[O-:1]C(=[O:2])CC([O-:3])=[O:4]"}, "about": "An equilibrium in water at 25 °C and infinite dilution, of the sort that decides what wet etches, cleans and polishes dissolve and keep in solution. A complex here has one central atom, and is given in its lowest form found, with whatever number of bound waters that has. Ions and ligands are crossed to fill series, so many of these species would really precipitate, polymerise or react further, or form too slowly to be seen, and none of that is considered.", "series": ["Binding of C₃H₂O₄²⁻, to give M(II) with 1 × malonate, at a net charge of 0", "Binding of L, with a charge of −2, to give Pt(II) with 1 × L, at a net charge of 0", "Binding of C₃H₂O₄²⁻, to give Pt(II) with n × malonate, at a net charge of +2 − 2n"], "method": {"solvent": "There are two models of the water, both inside a continuum. The fuller one gives each solute 12 explicit outer waters, beyond any that are bound to its centre. The other has no outer waters. The continuum has no hydrogen bonds, and hydrates small or highly charged ions too weakly, so without outer waters a reaction that neutralises charge is often too favourable by many powers of ten.", "structures": "The learned potential OrbMol-v2, with a cheap continuum and corrections from DFT, searched the number of bound waters, the donors, the protons' places, the shape and the conformation. The lowest forms were then relaxed in B3LYP-D4 by PySCF, in C-PCM water with SMD's radii, with def2-SVP on H to F, def2-TZVP on heavier atoms (less the main groups' f functions), and diffuse functions on N, chalcogens and halogens. They were ranked by their free energy in ωB97M-V, the main method, less 8 kJ/mol for each bound water, which is our estimate of its gain from outer waters. The lowest was given outer waters, as were any close second and any likely form with one or two more bound waters, which may last only among outer ones. The lowest of those was then taken, by that method and the potential's vibrations, or by DFT's own where those were in doubt. It's used in every method. The model with no outer waters uses the form from which that cluster was begun, which needn't be its own lowest. Except under its clusters, a species is described below as it is with no outer waters.", "outer_waters": "The learned potential searched about 250 arrangements of the outer waters on that form, and B3LYP-D4 relaxed the whole of the likeliest cluster in which the solute keeps its protons and ligands. Its vibrations are from one-sided differences of DFT's forces, less the potential's estimate of their anharmonic error. A solute X has the chemical potential of X(H₂O)₁₂, less that of (H₂O)₁₂ at a twelfth of the liquid's concentration. One minimum so stands for the liquid's many arrangements. Bound waters may come off as it relaxes, which leaves more than 12 outer ones, and those further ones are subtracted at water's own chemical potential. The solute's conformation isn't searched again among the waters, so it may keep an inner hydrogen bond that they would really open. A free ligand, or an ion with only water's ligands, usually has the mean of two or three independent searches. Any CCSD(T) value with outer waters is ωB97M-V's, plus what CCSD(T) changes in the reaction without them, in which each proton is for this counted as H₃O⁺ less H₂O. There is none if a species has another form among the waters.", "free_energies": "All methods share the terms for nuclear motion: a rigid rotor with B3LYP-D4's unscaled harmonic vibrations, from differences of its forces, with Grimme's free-rotor entropy for modes under about 100 cm⁻¹. Small imaginary wavenumbers, which waters' nearly free turns often give, count as real. The terms include the spin's multiplicity and the symmetry number, which for a complex and its clusters is that of its donors on the nearest ideal polyhedron, halved if it's chiral and its ligand isn't. A linear complex has the whole molecule's, if that is larger. Other forms, conformers and orbital degeneracy aren't counted. Solutes are at 1 mol/L, and water is the pure liquid.", "energies": "Final energies are single points by PySCF, in the def2-TZVPD basis with density fitting, in SMD's continuum of water at 25 °C, with SMD18's radii for Br and I and at least 2 Å for each metal. Elements past Kr have def2's scalar-relativistic core potentials, and there is no other relativity, no spin–orbit coupling and no counterpoise correction. The second continuum is C-PCM, with 1.2 times the van der Waals radii (1.32 Å for H, and at least 2.4 Å for metals) and no surface tensions. The values in a vacuum are on the same structures. There most ions with two or more negative charges don't bind their last electrons, which only the basis holds in. CCSD(T) is a composite estimate of its basis limit in a vacuum, with ωB97M-V's solvation energy added: Hartree–Fock in quadruple zeta, MP2's correlation extrapolated from triple and quadruple zeta (both by PySCF), and Psi4's DLPNO-CCSD(T) less its local MP2 in triple zeta, with its normal cut-offs, but for a tight one on pairs and looser ones on triples. The bases are jun-cc-pV(n+d)Z for H, B to F and Al to Cl, cc-pwCVnZ for the d block, and aug-cc-pwCVnZ less its highest diffuse shell for the heavier p block, with core potentials from Cu on. The d block's outer cores and the heavier p block's d shells are correlated, and other cores are frozen. On 14 small reactions of ours, the local approximation was 0.014 eV (0.6% of their mean size) from canonical CCSD(T) on average, and at most 0.04 eV (3%), and bound every complex a little too weakly.", "water": "With outer waters, a water molecule's chemical potential is the step from (H₂O)₁₂ to (H₂O)₁₃, by the means of about 16 searches of each. Without them, it's that of one molecule in the continuum, at 55.34 mol/L.", "properties": "Charges, spins and Wiberg's bond orders are of ωB97M-V's orbitals in SMD, in intrinsic atomic orbitals that are built on the free atoms' Hartree–Fock orbitals. The frontier levels are that calculation's too, where the lowest empty one is often a diffuse state, and the dipole is about the centre of mass.", "tests": "Of 464 species that were searched again with twice the starts, 13 came out over 14 kJ/mol lower with outer waters, which is 2.5 powers of ten in a constant, and 13 as much higher. The largest fall was 25 kJ/mol. Of 925 searches of outer waters on ions that had several, 1 ended over 25 kJ/mol above their middle one, or the lower of two. Such a stray is left out, but wouldn't be noticed in a complex with a ligand, which nearly always has only one. In 189 reactions with no outer waters, ωB97M-V/def2-QZVPPD was 2.9 kJ/mol from the main method on average (4.2% of their free energies' mean size). In 189 reactions with no outer waters, ωB97M-V by Psi4 was 0.9 kJ/mol from the main method on average (1.3% of their free energies' mean size).", "runs": "The runs below include those on rival forms, whose warnings needn't apply to the forms that are used."}, "doubts": ["Some of these results are doubtful; see the notes after them."], "results": [{"model": "with 12 outer waters", "equation": "[Pt(H₂O)₄]²⁺ + C₃H₂O₄²⁻ ⇌ [Pt(C₃H₂O₄)(H₂O)₂] + 2 H₂O", "known_error": "Against 553 binding constants that were measured, or follow from measured constants, ωB97M-V's values with 12 outer waters were 2.5 powers of ten off on average (50% of their mean size), with a mean error of +1.8. The other methods' average misses were: PBE0-D3(BJ) 3.3, r²SCAN-D4 2.9, CCSD(T) 2.5 (on 131). Between like-charged cases that differ only in the ion or the ligand, the 2741 changes were off by 67% of their measured mean size, and 92% of the 1754 of a power of ten or more had the right sign. Within one oxidation state, the 2708 changes were off by 67% of their measured mean size, and 92% of the 1736 of a power of ten or more had the right sign. The check of ωB97M-V, whose marks were 2 powers of ten, 50% and 85%, was missed. For the 172 with a ligand that we class, like this one, as binding by two donors, the mean error was +2.3, with a standard deviation of 1.8. For the 77 with this case's charges, the mean error was +2.1, with a standard deviation of 2.1. For the 6 with this ligand, the mean error was +1.2, with a standard deviation of 2.1. Too few have this ion to give an error for those.", "scatter": "Independent searches of one solute's outer waters scatter by about 6 kJ/mol, which here is a standard deviation of about 1.3 in the value.", "log₁₀ K of binding": {"ωB97M-V": 9.9, "PBE0-D3(BJ)": 11.0, "r²SCAN-D4": 11.0, "CCSD(T)": 13.0}, "agreement": "The 4 methods agree in sign, and span 3.1, or 31% of ωB97M-V's value. They share the structures and the model of the water, whose errors aren't in that spread."}, {"model": "with no outer waters", "equation": "[Pt(H₂O)₄]²⁺ + C₃H₂O₄²⁻ ⇌ [Pt(C₃H₂O₄)(H₂O)₂] + 2 H₂O", "known_error": "Against 553 binding constants that were measured, or follow from measured constants, ωB97M-V's values with no outer waters were 9.3 powers of ten off on average (185% of their mean size), with a mean error of +9.3. The other methods' average misses were: PBE0-D3(BJ) 10.0, r²SCAN-D4 10.1, LC-ωPBE-D3(BJ) 10.4, CCSD(T) 9.1 (on 188). Between like-charged cases that differ only in the ion or the ligand, the 2741 changes were off by 121% of their measured mean size, and 93% of the 1754 of a power of ten or more had the right sign. Within one oxidation state, the 2708 changes were off by 120% of their measured mean size, and 93% of the 1736 of a power of ten or more had the right sign. The check of ωB97M-V, whose marks were 2 powers of ten, 50% and 85%, was missed. For the 172 with a ligand that we class, like this one, as binding by two donors, the mean error was +9.8, with a standard deviation of 4.6. For the 77 with this case's charges, the mean error was +10.2, with a standard deviation of 3.4. For the 6 with this ligand, the mean error was +11.8, with a standard deviation of 3.9. Too few have this ion to give an error for those.", "log₁₀ K of binding": {"ωB97M-V": 25.9, "PBE0-D3(BJ)": 27.4, "r²SCAN-D4": 28.7, "LC-ωPBE-D3(BJ)": 26.5, "CCSD(T)": 29.0}, "agreement": "The 5 methods agree in sign, and span 3.1, or 12% of ωB97M-V's value. They share the structures and the model of the water, whose errors aren't in that spread.", "in_another_continuum": {"ωB97M-V in C-PCM": 38.5}}], "free_energy's_parts_kJ_per_mol": {"ωB97M-V energy in a vacuum": -1789.4, "ωB97M-V SMD solvation": 1656.5, "B3LYP-D4 nuclear motion, with spin and symmetry": -14.9, "total with no outer waters": -147.8, "ωB97M-V change to the model with outer waters": 91.4, "total with 12 outer waters": -56.3}, "species": [{"species": "[Pt(H₂O)₄]²⁺", "spin": "singlet", "spins_tried": ["singlet"], "coordination_number": 4, "shape": "square planar", "bonds_to_the_centre": [{"donor": "H₂O", "B3LYP-D4_lengths_Å": [2.039, 2.04, 2.04, 2.041], "ωB97M-V_bond_orders": [0.38, 0.38, 0.38, 0.38]}], "ωB97M-V_charges_e": {"Pt": 0.98, "H₂O, on average": 0.25}, "most_positive_proton": {"on": "O", "ωB97M-V_charge_e": 0.46, "B3LYP-D4_bond_length_Å": 0.976}, "ωB97M-V_levels_eV": {"highest filled": -10.311, "lowest empty": 0.051}, "ωB97M-V_dipole_D": 0.65, "ωB97M-V_SMD_solvation_energy_kJ_per_mol": -997.2, "CCSD_T1_diagnostic": 0.0139, "B3LYP-D4_zero_point_energy_kJ_per_mol": 272.6, "B3LYP-D4_symmetric_stretch_of_the_bonds_to_the_centre_cm⁻¹": 499, "symmetry_number": 8, "searched": {"relaxations by the learned potential": 264, "constitutions ranked by DFT": 3, "forms that DFT began to relax": 5}, "its_clusters_with_outer_waters": [{"hydrogen_bonds_given_to_the_outer_waters": 8, "hydrogen_bonds_taken_from_them": 1, "ωB97M-V_charge_on_them_e": 0.76, "B3LYP-D4_bonds_to_the_centre_Å": {"H₂O": [2.037, 2.038, 2.044, 2.045]}, "ωB97M-V_chemical_potential_less_that_with_no_outer_waters_kJ_per_mol": -75.3}, {"hydrogen_bonds_given_to_the_outer_waters": 8, "hydrogen_bonds_taken_from_them": 2, "ωB97M-V_charge_on_them_e": 0.74, "B3LYP-D4_bonds_to_the_centre_Å": {"H₂O": [2.038, 2.041, 2.043, 2.046]}, "ωB97M-V_chemical_potential_less_that_with_no_outer_waters_kJ_per_mol": -69.6}, {"hydrogen_bonds_given_to_the_outer_waters": 8, "hydrogen_bonds_taken_from_them": 2, "ωB97M-V_charge_on_them_e": 0.74, "B3LYP-D4_bonds_to_the_centre_Å": {"H₂O": [2.037, 2.042, 2.043, 2.05]}, "ωB97M-V_chemical_potential_less_that_with_no_outer_waters_kJ_per_mol": -62.2}]}, {"species": "C₃H₂O₄²⁻", "spin": "singlet", "ωB97M-V_most_negative_donor's_charge_e": -0.79, "ωB97M-V_levels_eV": {"highest filled": -9.178, "lowest empty": 1.145}, "ωB97M-V_dipole_D": 4.65, "ωB97M-V_SMD_solvation_energy_kJ_per_mol": -908.0, "CCSD_T1_diagnostic": 0.0183, "B3LYP-D4_zero_point_energy_kJ_per_mol": 134.9, "symmetry_number": 1, "searched": {"relaxations by the learned potential": 176, "constitutions ranked by DFT": 1, "forms that DFT began to relax": 2}, "its_clusters_with_outer_waters": [{"hydrogen_bonds_given_to_the_outer_waters": 0, "hydrogen_bonds_taken_from_them": 9, "ωB97M-V_charge_on_them_e": -0.65, "ωB97M-V_chemical_potential_less_that_with_no_outer_waters_kJ_per_mol": -29.5}, {"hydrogen_bonds_given_to_the_outer_waters": 0, "hydrogen_bonds_taken_from_them": 9, "ωB97M-V_charge_on_them_e": -0.65, "ωB97M-V_chemical_potential_less_that_with_no_outer_waters_kJ_per_mol": -34.2}, {"hydrogen_bonds_given_to_the_outer_waters": 0, "hydrogen_bonds_taken_from_them": 9, "ωB97M-V_charge_on_them_e": -0.63, "ωB97M-V_chemical_potential_less_that_with_no_outer_waters_kJ_per_mol": -34.3}]}, {"species": "[Pt(C₃H₂O₄)(H₂O)₂]", "spin": "singlet", "spins_tried": ["singlet"], "coordination_number": 4, "shape": "square planar", "opposite_each_other": ["H₂O and carboxyl O of C₃H₂O₄", "H₂O and carboxyl O of C₃H₂O₄"], "bonds_to_the_centre": [{"donor": "carboxyl O of C₃H₂O₄", "B3LYP-D4_lengths_Å": [1.994, 1.994], "ωB97M-V_bond_orders": [0.46, 0.46]}, {"donor": "H₂O", "B3LYP-D4_lengths_Å": [2.079, 2.079], "ωB97M-V_bond_orders": [0.32, 0.31]}], "ωB97M-V_charges_e": {"Pt": 0.91, "C₃H₂O₄": -1.34, "H₂O, on average": 0.21}, "most_positive_proton": {"on": "O", "ωB97M-V_charge_e": 0.452, "B3LYP-D4_bond_length_Å": 0.975}, "ωB97M-V_levels_eV": {"highest filled": -9.637, "lowest empty": 0.557}, "ωB97M-V_dipole_D": 17.99, "ωB97M-V_SMD_solvation_energy_kJ_per_mol": -187.0, "CCSD_T1_diagnostic": 0.0184, "B3LYP-D4_zero_point_energy_kJ_per_mol": 279.2, "symmetry_number": 2, "searched": {"relaxations by the learned potential": 440, "constitutions ranked by DFT": 31, "forms that DFT began to relax": 9}, "other_forms": [{"form": "[Pt(C₃H₃O₄)(OH)(H₂O)₂]", "spin": "singlet", "shape": "square planar", "donors": {"carboxyl O of C₃H₃O₄": 1, "H₂O": 2, "OH": 1}, "the_ligands'_movable_protons_are_on": {"carboxyl O": 1}, "free_energy_above_it_with_no_outer_waters_kJ_per_mol": {"ωB97M-V": 32.4, "PBE0-D3(BJ)": 27.7, "r²SCAN-D4": 25.8, "LC-ωPBE-D3(BJ)": 35.2}}], "B3LYP-D4_harmonic_wavenumbers_cm⁻¹": "147i 15i 76 76 100 137 158 202 220 250 336 368 437 442 456 475 586 630 636 647 758 784 787 839 953 967 978 1162 1303 1313 1380 1396 1589 1597 1649 1672 3049 3168 3697 3702 3765 3768", "B3LYP-D4_atoms_Å": "Pt 0.000 0.000 0.000; O -0.334 1.375 1.406; C 0.602 2.171 1.842; O 0.355 3.025 2.695; C 2.017 1.996 1.306; C 2.161 1.939 -0.209; O 1.402 1.114 -0.877; O 2.999 2.632 -0.788; H 2.390 1.034 1.699; H 2.652 2.796 1.698; O 0.238 -1.436 -1.484; O -1.469 -1.207 0.840; H 0.850 -1.145 -2.185; H 0.611 -2.267 -1.137; H -1.565 -1.052 1.798; H -2.348 -1.035 0.457", "its_clusters_with_outer_waters": [{"hydrogen_bonds_given_to_the_outer_waters": 4, "hydrogen_bonds_taken_from_them": 6, "ωB97M-V_charge_on_them_e": 0.12, "B3LYP-D4_bonds_to_the_centre_Å": {"carboxyl O of C₃H₂O₄": [2.001, 2.004], "H₂O": [2.054, 2.058]}, "ωB97M-V_chemical_potential_less_that_with_no_outer_waters_kJ_per_mol": -28.3}], "the_first_cluster's_B3LYP-D4_atoms_Å": "Pt 0.000 0.000 0.000; O -0.122 1.521 1.295; C 0.860 2.344 1.506; O 0.785 3.200 2.396; C 2.128 2.215 0.673; C 1.957 2.005 -0.823; O 1.101 1.123 -1.241; O 2.651 2.635 -1.631; H 2.664 1.327 1.055; H 2.765 3.089 0.846; O 0.059 -1.526 -1.379; O -1.200 -1.154 1.203; H 0.898 -1.516 -1.952; H -0.050 -2.423 -0.955; H -1.297 -0.783 2.138; H -2.110 -1.176 0.767; O -1.345 -0.282 3.671; H -1.380 0.700 3.813; H -2.102 -0.638 4.161; O -3.412 -2.983 -3.560; H -2.837 -3.410 -4.214; H -3.005 -2.100 -3.399; O -2.251 -0.651 -2.666; H -1.898 0.203 -3.004; H -1.450 -1.073 -2.287; O 2.778 1.024 -3.923; H 2.095 1.299 -4.553; H 2.706 1.665 -3.177; O -3.302 -3.876 -0.922; H -2.361 -3.952 -0.659; H -3.290 -3.673 -1.887; O 2.199 -1.436 -2.849; H 2.377 -0.546 -3.252; H 2.180 -2.057 -3.593; O -4.624 0.382 1.650; H -5.507 0.654 1.361; H -4.305 -0.241 0.955; O -0.630 -3.662 0.038; H -0.769 -3.055 0.793; H -0.029 -4.355 0.354; O -0.759 1.623 -3.334; H -0.329 1.558 -4.201; H -0.037 1.477 -2.687; O -3.433 -1.249 -0.186; H -3.126 -0.859 -1.036; H -3.512 -2.219 -0.382; O -1.455 2.460 4.005; H -2.118 2.574 3.287; H -0.627 2.759 3.566; O -2.820 2.486 1.563; H -1.955 2.098 1.328; H -3.455 1.731 1.571"}], "notes_on_the_results": {"doubts": ["[Pt(C₃H₂O₄)(H₂O)₂]: It has an imaginary wavenumber of 147i cm⁻¹, which was counted as real, so it may not be a minimum."]}, "run_times": ["a search by a learned potential (OrbMol-v2, with a cheap continuum), with single points by B3LYP-D4 in C-PCM water in PySCF, 3 runs (3 to 13 atoms): 18 to 68 s each on 8 vCPUs (AMD EPYC, Intel Xeon).", "relaxation of the likeliest forms by B3LYP-D4 in C-PCM water, in PySCF, 3 runs (3 to 13 atoms): 17 to 214 s each on 4 vCPUs (AMD EPYC).", "a search by a learned potential (OrbMol-v2, with a cheap continuum), with single points and forces by B3LYP-D4 in C-PCM water in PySCF (13 atoms): 95 s on 8 vCPUs (AMD EPYC).", "vibrations by B3LYP-D4 in C-PCM water, in PySCF, 4 runs (3 to 13 atoms): 5 to 333 s each on 4 vCPUs (AMD EPYC, Intel Xeon).", "def2-TZVPD single points in PySCF, in four functionals in SMD water, and in ωB97M-V also in C-PCM and a vacuum, 10 runs (3 to 19 atoms): 11 to 685 s each on 4 vCPUs (AMD EPYC).", "relaxation of the likeliest forms by B3LYP-D4 in C-PCM water, in PySCF, 4 runs (13 to 19 atoms): 69 to 611 s each on 8 vCPUs (AMD EPYC).", "a search of outer waters by a learned potential (OrbMol-v2, with a cheap continuum), 7 runs (45 to 52 atoms): 425 to 1,210 s each on 32 vCPUs (AMD EPYC, Intel Xeon).", "relaxation with outer waters by B3LYP-D4 in C-PCM water, in PySCF, 7 runs (45 to 52 atoms): 501 to 1,220 s each on 16 vCPUs (AMD EPYC, Intel Xeon).", "vibrations with outer waters by B3LYP-D4 in C-PCM water, in PySCF, 11 runs (45 to 52 atoms): 1,120 to 2,038 s each on 32 vCPUs (AMD EPYC, Intel Xeon).", "def2-TZVPD single points in PySCF, in three functionals in SMD water, 6 runs (45 to 49 atoms): 601 to 810 s each on 16 vCPUs (AMD EPYC, Intel Xeon).", "a search by a learned potential (OrbMol-v2, with a cheap continuum), with single points and forces by B3LYP-D4 in C-PCM water in PySCF, 2 runs (22 atoms): 285 to 326 s each on 16 vCPUs (AMD EPYC).", "vibrations by B3LYP-D4 in C-PCM water, in PySCF, 3 runs (16 to 19 atoms): 226 to 319 s each on 16 vCPUs (AMD EPYC).", "def2-TZVPD single points in PySCF, in three functionals in SMD water (52 atoms): 766 s on 32 vCPUs (AMD EPYC)."]}